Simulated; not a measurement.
{"formula": "C26H32Cd2N6O12", "space_group": "P-1", "property": "relaxed structure and formation energy", "method": {"name": "r²SCAN+rVV10", "program": "dft", "known_error": "On molecular and organic crystals with hydrogen in our tests, none with a Hubbard U, it put 14 formation energies 0.1 eV per atom below their measured enthalpies, and made volumes 5% too small, on average. Its competing phases and elements may have used any of our builds. Put on one zero, their energies agreed within 0.13 meV per atom in nine of ten, but about one magnetic run in fifty ended in another state."}, "notes": ["The hull is built from a list of measured and predicted phases of these elements, in the same method. Most of those were relaxed by a learned potential and then loosely by DFT, which in a few left the potential's cell as it was.", "The formation energy leaves out zero-point energy, which matters with so much hydrogen.", "An organic compound can lie far above the hull and still keep, since its bonds change only over high barriers.", "The groups are judged by their atoms' distances, and leave out bonds to metals.", "A label such as N1 counts that element's sites, in the structure's order.", "The formation energy is relative to N₂ molecules, H₂ molecules, hcp Cd, graphite and O₂ molecules.", "Our list of phases has no other structure of this formula, so none was compared.", "The gap in r²SCAN+rVV10 is typically 20 to 30% too narrow, by our tests."], "values": {"formation_energy_eV_per_atom": -0.426, "energy_above_hull_meV_per_atom": 146, "cohesive_energy_eV_per_atom": 4.8, "band_gap_eV": 3.84, "gap_is_direct": false, "least_direct_gap_eV": 3.87, "density_g_per_cm3": 1.97, "volume_Å3_per_atom": 9.11, "magnetic_order": "none", "covalent_groups_of_non_metals_per_formula_unit": {"C8H12N6": 1, "H2O": 4, "C9H6O4": 2}, "dimensions_of_bonding": 2, "is_polar": false, "nearest_neighbours_Å": {"H–O": 0.98, "H–C": 1.08, "C–O": 1.26, "N–C": 1.32, "C–C": 1.39, "Cd–O": 2.24}, "neighbours": {"N1": "2 C at 1.33 and 1.36 Å (104° apart) and 1 Cd at 2.29 Å", "N2": "2 C at 1.33 and 1.46 Å and 1 N at 1.35 Å", "N3": "1 C at 1.32 Å and 1 N at 1.35 Å (C–N–N 103°)", "H1, H2, H3, H4, H5, H7, H8, H9, H13, H14, H15 and H16": "1 C at 1.08 to 1.10 Å", "H6, H10 and H11": "1 O at 0.98 to 0.99 Å, facing 1 O at 1.69 to 1.72 Å (O–H···O 165 to 176°)", "H12": "1 O at 0.98 Å, facing 1 O at 1.86 Å (O–H···O 155°)", "Cd": "6 O (5 at 2.24 to 2.42 and 1 at 2.88 Å) and 1 N at 2.29 Å", "C1": "2 H at 1.09 and 1.10 Å (107° apart) and 2 C at 1.52 Å (C–C–C 113°)", "C2 and C4": "1 H at 1.08 Å and 2 N at 1.32 to 1.36 Å (N–C–N 109 to 114°)", "C3": "2 H at 1.09 Å (109° apart), 1 N at 1.46 Å and 1 C at 1.52 Å (N–C–C 112°)", "C5 and C6": "2 O at 1.26 to 1.28 Å (121 to 122° apart) and 1 C at 1.49 Å", "C7, C12 and C13": "1 H at 1.08 Å and 2 C at 1.39 to 1.40 Å (C–C–C 120 to 122°)", "C8, C9 and C11": "3 C at 1.39 to 1.50 Å", "C10": "3 H (2 at 1.09 and 1 at 1.10 Å) and 1 C at 1.50 Å", "O1, O2 and O3": "1 C at 1.26 to 1.27 Å and 1 Cd at 2.24 to 2.42 Å (C–O–Cd 91 to 109°)", "O4": "1 C at 1.28 Å and 2 Cd at 2.41 and 2.88 Å", "O5": "2 H at 0.98 and 0.99 Å (108° apart) and 1 Cd at 2.29 Å", "O6": "2 H at 0.98 Å (102° apart)"}, "shortest_distances_of_other_pairs_Å": {"Cd–C": 2.76}, "lowest_mixture_of_other_formulas": [{"formula": "C", "share_of_atoms": 0.314}, {"formula": "NH3·H2O", "space_group": "Pbca", "share_of_atoms": 0.269, "formation_energy_eV_per_atom": -0.675}, {"formula": "(NH4)2CO3·H2O", "space_group": "Pnma", "share_of_atoms": 0.218, "formation_energy_eV_per_atom": -0.855, "structure_is_from": "OQMD"}, {"formula": "Cd(OH)2", "space_group": "Cm", "share_of_atoms": 0.128, "formation_energy_eV_per_atom": -1.19, "structure_is_from": "the Materials Project"}, {"formula": "NH4CH2O2N", "space_group": "Ibam", "share_of_atoms": 0.07, "formation_energy_eV_per_atom": -0.731, "structure_is_from": "the Materials Project"}], "energy_above_that_mixture_meV_per_atom": 146}, "structure": {"cell": {"a": 7.489, "b": 9.696, "c": 10.47, "alpha": 88.15, "beta": 78.93, "gamma": 72.41}, "sites": [["N", "2i", -0.004, 0.2465, 0.34], ["N", "2i", 0.0478, 0.7251, 0.8593], ["N", "2i", 0.0893, 0.1461, 0.1392], ["H", "2i", 0.015, 0.5423, 0.1373], ["H", "2i", 0.0817, 0.7541, 0.0458], ["H", "2i", 0.17, 0.3685, 0.9449], ["H", "2i", 0.2109, 0.5629, 0.715], ["H", "2i", 0.209, 0.0393, 0.295], ["H", "2i", 0.2401, 0.8908, 0.4545], ["H", "2i", 0.2522, 0.6021, 0.9578], ["H", "2i", 0.2373, 0.0191, 0.9179], ["H", "2i", 0.2755, 0.8718, 0.1159], ["H", "2i", 0.3662, 0.7572, 0.3602], ["H", "2i", 0.3559, 0.3729, 0.6026], ["H", "2i", 0.3295, 0.2836, 0.7227], ["H", "2i", 0.3551, 0.4029, 0.1074], ["H", "2i", 0.4478, 0.6993, 0.1054], ["H", "2i", 0.5183, 0.8577, 0.0989], ["H", "2i", 0.5066, 0.8115, 0.5453], ["Cd", "2i", 0.003, 0.2822, 0.5537], ["C", "2i", 0.0188, 0.4317, 0.9594], ["C", "2i", 0.1026, 0.6659, 0.7396], ["C", "2i", 0.101, 0.6636, 0.9803], ["C", "2i", 0.111, 0.1327, 0.2612], ["C", "2i", 0.2428, 0.0541, 0.6611], ["C", "2i", 0.2645, 0.4339, 0.3646], ["C", "2i", 0.3373, 0.9273, 0.8604], ["C", "2i", 0.3582, 0.9275, 0.725], ["C", "2i", 0.4097, 0.3088, 0.2883], ["C", "2i", 0.4185, 0.8089, 0.0685], ["C", "2i", 0.4401, 0.8092, 0.9232], ["C", "2i", 0.4359, 0.3086, 0.1528], ["C", "2i", 0.4863, 0.8096, 0.6504], ["O", "2i", 0.1652, 0.1733, 0.7243], ["O", "2i", 0.1904, 0.5436, 0.3039], ["O", "2i", 0.224, 0.0408, 0.5448], ["O", "2i", 0.2167, 0.4251, 0.4877], ["O", "2i", 0.2353, 0.8228, 0.3885], ["O", "2i", 0.4048, 0.346, 0.6835]], "relaxed_in": "r²SCAN+rVV10", "before_relaxation": {"source": "a measured one from the Crystallography Open Database", "space_group": "P-1", "cell": {"a": 7.934, "b": 9.776, "c": 10.687, "alpha": 87.17, "beta": 77.82, "gamma": 70.77}, "sites": [["N", "2i", 0.0022, 0.2511, 0.3456], ["N", "2i", 0.0476, 0.7172, 0.8482], ["N", "2i", 0.0911, 0.1543, 0.1467], ["H", "2i", 0.0236, 0.5421, 0.1183], ["H", "2i", 0.0991, 0.733, 0.0213], ["H", "2i", 0.1368, 0.3703, 0.9477], ["H", "2i", 0.1884, 0.575, 0.7044], ["H", "2i", 0.1993, 0.0604, 0.2912], ["H", "2i", 0.2314, 0.8726, 0.4492], ["H", "2i", 0.2318, 0.593, 0.9441], ["H", "2i", 0.2477, 0.0069, 0.9038], ["H", "2i", 0.2908, 0.8605, 0.0997], ["H", "2i", 0.3345, 0.7621, 0.3644], ["H", "2i", 0.3688, 0.3678, 0.6188], ["H", "2i", 0.3718, 0.2641, 0.7096], ["H", "2i", 0.3718, 0.3847, 0.1183], ["H", "2i", 0.4533, 0.7144, 0.0893], ["H", "2i", 0.491, 0.8624, 0.0838], ["H", "2i", 0.497, 0.8131, 0.5602], ["Cd", "2i", 0.0009, 0.2838, 0.5559], ["C", "2i", 0.0098, 0.4312, 0.9639], ["C", "2i", 0.0967, 0.6624, 0.7304], ["C", "2i", 0.1057, 0.6553, 0.9655], ["C", "2i", 0.1134, 0.1404, 0.2645], ["C", "2i", 0.234, 0.054, 0.6591], ["C", "2i", 0.2638, 0.4282, 0.3689], ["C", "2i", 0.3322, 0.9282, 0.8551], ["C", "2i", 0.3521, 0.9287, 0.7225], ["C", "2i", 0.4117, 0.3046, 0.2918], ["C", "2i", 0.4162, 0.8123, 0.0604], ["C", "2i", 0.4372, 0.8116, 0.9162], ["C", "2i", 0.4388, 0.3046, 0.1582], ["C", "2i", 0.4817, 0.8125, 0.6489], ["O", "2i", 0.1556, 0.173, 0.7197], ["O", "2i", 0.1917, 0.5386, 0.3099], ["O", "2i", 0.2163, 0.0389, 0.5464], ["O", "2i", 0.2164, 0.4156, 0.4891], ["O", "2i", 0.2293, 0.8163, 0.3944], ["O", "2i", 0.4055, 0.3343, 0.6841]]}}, "measured": ["Measured at an unlisted temperature: a = 7.934 Å, b = 9.776 Å, c = 10.687 Å, α = 87.17°, β = 77.82° and γ = 70.77° (Han et al., CrystEngComm, 2012; COD 7207621). The relaxed volume is 7.0% smaller. In the measured cell, the relaxed fractional coordinates put every atom but H within 0.18 Å of its measured place, and every H within 0.34 Å. A measured place of H is often rough, above all where it was found with X-rays, which hardly see H and put it too near the atom that it is bonded to."], "notes_on_the_results": {"notes": ["DFT reaches this structure both by itself and after a learned potential has taken the relaxation's first steps. No distortion of lower symmetry was looked for, except any that an order of spins or orbitals brings, so the crystal may be unstable against one.", "Its volume ends 7% smaller than in the measured structure from which it began. The calculation leaves out thermal and zero-point expansion.", "Through its 1 N and 6 O, Cd shares an edge with 1 Cd. That count leaves out C.", "The strongest bonds, judged by their lengths, form layers and separate H₂O groups, and the shortest contact between those is H–O at 1.69 Å. Between atoms other than H it is O–O at 2.67 Å.", "No moments survive from a start with parallel spins.", "The band gap is indirect, from Γ to a point near k = (0.05, −0.22, 0.46). The least direct gap lies at the zone-boundary point k = (0, 0, 0.5). Here k is in the reciprocal axes of the conventional cell."]}, "run_times": {"relaxation_and_ground_state": ["The learned potential PET-MAD, first guess at the structure, which DFT may not use (78 atoms): 58 s on 4 vCPUs (AMD EPYC).", "r²SCAN+rVV10 single point, 2 runs (78 atoms, 18 k-points, spin-polarised): 22 to 35 s each on 16 vCPUs (AMD EPYC).", "r²SCAN+rVV10 relaxation, 4 runs (78 atoms): from 13 s (12 k-points, 2 steps) to 45 s (18 k-points, 14 steps) on 16 vCPUs (AMD EPYC), summing to 2.1 min.", "r²SCAN+rVV10 single point with band energies, 3 runs (78 atoms, 18 k-points): from 20 s (bands at 15 k-points) to 40 s (bands at 95 k-points) on 16 vCPUs (AMD EPYC), summing to 84 s.", "Together these used 76 vCPU-minutes."]}}